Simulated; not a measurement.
{"formula": "Ca2Pt3Al9", "space_group": "Cmcm", "property": "optical response and colour of a metal", "method": {"name": "r²SCAN", "program": "dft", "known_error": "In our tests on 21 metals, its reflectance near 633 nm missed the measured one by 4 percentage points in the median, but by 19 to 28 in copper, TiN and AuAl₂, and in an earlier test by 38 in VN."}, "notes": ["The spectrum is that of independent particles, without local fields or spin–orbit coupling. The free electrons' damping isn't calculated, but taken as 0.1 eV. The transitions between bands are smeared by 0.1 eV, and their lifetimes, which would smooth peaks and dips, are left out.", "A reflectance is a flat surface's at normal incidence, and the colour is that of its mirror reflection in daylight. They and ε are means over polarisations. The film is free-standing and has that mean ε, and the sunlight is AM1.5G. The sphere is far smaller than the wavelength, and a value for a range is a mean over photon energy.", "The lowest plasmon is taken as the first energy at which ε₁ rises through zero with an ε₂ under 2, or under 5 if that zero is sharp. The strongest peak of energy loss can lie far higher. Over 8 eV ε₁ often grazes zero, so the plasmon can be many eV wide, and another zero could have counted. Its energy hasn't been tested against measurement."], "structure": {"cell": {"a": 13.11, "b": 7.624, "c": 9.483}, "sites": [["Ca", "8g", 0.163, 0.1666, 0.25], ["Pt", "4a", 0, 0, 0], ["Pt", "8e", 0.329, 0, 0], ["Al", "4c", 0, 0.8689, 0.25], ["Al", "8f", 0, 0.3334, 0.0556], ["Al", "8g", 0.1023, 0.5578, 0.25], ["Al", "16h", 0.167, 0.1677, 0.5754]], "relaxed_in": "r²SCAN", "starting_structure": "a measured one from the Crystallography Open Database"}, "values": {"unscreened_plasma_energy_of_free_electrons_eV": 3.12, "least_unscreened_plasma_energy_over_polarisations_eV": 2.14, "polarisation_of_plasmon_and_onset": "along a", "lowest_plasmon_eV": 16.72, "interband_onset_eV": null, "reflectance_percent": {"450 nm": 55, "550 nm": 53, "633 nm": 52, "650 nm": 52}, "permittivity_at_633_nm": {"ε1": 19, "ε2": 24}, "interband_ε2": {"0.5 eV": 25, "0.75 eV": 18, "1 eV": 10, "1.25 eV": 4.7, "1.5 eV": 11, "2 eV": 24, "3 eV": 23, "5 eV": 7.2}, "colour_CIELAB": {"L*": 78, "a*": -1, "b*": -1, "C*": 2}, "sunlight_absorbed_by_an_opaque_piece_percent": 50, "daylight_through_a_10_nm_film_percent": 16, "width_of_hyperbolic_range_eV": 0.0, "absorption_of_a_small_sphere_in_water_um2_per_um3": {"400 to 700 nm": 8.3, "700 to 1350 nm": 3.6}, "mean_interband_ε2_from_800_to_2500_nm": 13}, "ground_state": {"method": "r²SCAN", "program": "dft", "energy_above_hull_meV_per_atom": 0, "magnetic_order": "none"}, "notes_on_the_results": {"notes": ["The free electrons' plasma energy is 3.12 eV (3.6 along a, 3.4 along b and 2.1 along c). The plasmon is given for light polarised along a, where the crystal conducts best. That polarisation's ε₁ first rises through zero at 1.11 eV, but with an ε₂ of 8.4 that is too damped to count as a plasmon. The lowest zero that is sharp, or has little loss, is the plasmon at 16.72 eV.", "Up to 8 eV, the mean ε₂ of the transitions between bands has a local peak of 27 at 2.5 eV. For light polarised along a, the ε₂ of the transitions between bands is already over 1 at 0.3 eV, the lowest energy that is looked at, so no onset is given. A clear window, in which it stays under 1 just above the plasmon, is looked for only where the plasmon lies under 5 eV.", "At 633 nm, depending on the polarisation, it reflects 52% along a, 49% along b and 55% along c, a contrast of 6 points.", "Between 0.5 and 5 eV, a small sphere of it in water absorbs with its most prominent peak at 1.08 eV, where its cross-section for each volume is 7.5 μm² per μm³ and ε is −2.0 + 10i for the polarisation that absorbs most. By 5 eV that cross-section has risen further, to 71. The sphere's plasmon needs ε₁ near −3.5 and a small ε₂.", "From 2.83 eV to 3.37 eV, ε₁ is negative for one polarisation and positive for another, and that is the widest of several such stretches. But to count as hyperbolic it has to be larger in size than ε₂ in both, and no such range is 0.05 eV wide. Within that stretch it comes nearest at 3.18 eV, where ε is 2.6 + 21i along a, 0.73 + 23i along b and −2.8 + 23i along c."]}, "run_times": {"this_property": ["r²SCAN single point with independent-particle optics (28 atoms, 144 k-points, 190 empty bands): 72 min on 16 vCPUs (AMD EPYC)."]}}